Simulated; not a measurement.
{"formula": "SnO2", "space_group": "Pa-3", "property": "doping limits", "method": {"name": "r²SCAN supercells of the charged native defects, at one k-point, corrected for their size, and set against HSE06's band edges", "program": "VASP 6.6.1, with our DFT code for the band edges and the permittivity, and pydefect 0.10.1 for the correction", "known_error": "Where two crystals' limits differed by 0.75 eV or more, the one with the lower value had reached the higher measured carrier density in 26 of 26 p-type pairs, mostly against three oxides, and 36 of 47 n-type ones, and in wide gaps the limits can be too hopeful by 0.7 eV or more."}, "notes": ["The limits are from vacancies of Sn and O; interstitial Sn and O; the antisites O on Sn and Sn on O. Net charges are in brackets, with any spin. With its electrons paired, each is taken at its usual charges, or, if it has none, at growing charges of both signs, up to one that is too great for it, and beyond 4 only as far as its ions' full charges lead. Unpaired electrons are tried where one of those states has a level for them. A listed state needn't be the defect's stable one anywhere in the gap, and at a high charge may include carriers that the host traps beside it. The supercell has 96 atoms, and its images lie 10.2 Å apart. There, at one mean-value k-point, away from Γ, VASP relaxed 36 defect structures with PBEsol, and then, with r²SCAN, each defect's best at each charge that it held. A relaxation stops, often at its first step in the second functional, once it is predicted to gain under 4 meV more in the first or 8 meV in the second, and that gain is counted. One that runs out of steps may have up to 50 meV left. The size correction (after Kumagai and Oba) uses a static permittivity of 21.", "A limit is the Fermi level at which the first of these native defects costs nothing, and says nothing of whether a dopant dissolves or is shallow.", "The remaining notes are on the crystal's structure and ground state.", "The gap of an oxide of Zn, Cd, In or tetravalent Sn in r²SCAN is often half the real one."], "caution": "Some of these results are doubtful; see the notes after them.", "structure": {"cell": {"a": 5.101}, "sites": [["Sn", "4a", 0, 0, 0], ["O", "8c", 0.3397, 0.3397, 0.3397]], "relaxed_in": "r²SCAN", "starting_structure": "a calculated one from the Materials Project"}, "values": {"host_band_gap_eV": 2.57, "p_type_limit_above_valence_band_eV": 1.26, "n_type_limit_below_conduction_band_eV": -2.34, "growth_for_these_limits": "the best for each doping"}, "ground_state": {"method": "r²SCAN", "program": "our DFT code", "energy_above_hull_meV_per_atom": 99, "magnetic_order": "none"}, "notes_on_the_results": {"notes": ["Aligned by the mean electrostatic potential, HSE06's valence-band top lies 0.85 eV below r²SCAN's, and its conduction-band bottom 0.09 eV above r²SCAN's, whose gap is 1.62 eV with the supercell's settings. These values leave out spin–orbit coupling, which hardly changes the ground state's gap. The chemical potentials are bounded by the crystal's competing phases, calculated in our DFT code with r²SCAN at 0 K, and by O₂ at 1000 K and 1 bar, with free energies from CODATA and the NIST-JANAF tables. Any lower form of its own formula is ignored.", "p-type limit: 1.26 eV, counted from the valence-band top into the gap. With the Fermi level there, the O vacancy (2+) costs nothing. This is in the growth that favours p-type doping most, with chemical potentials, counted from the elements at 0 K, of −3.11 eV for Sn and −1.10 eV for O, in equilibrium with O₂ gas at 1000 K and 1 bar.", "In that growth, with the Fermi level at the valence-band top, the formation energies, in the order in which the donors would pin it, are −2.52 eV for the O vacancy (2+), −3.97 eV for Sn on O (6+), −1.77 eV for interstitial Sn (5+, spin 1/2), −1.27 eV for interstitial Sn (4+), −1.46 eV for Sn on O (5+, spin 1/2), −0.80 eV for Sn on O (4+), 0.26 eV for interstitial Sn (3+, spin 1/2), 2.25 eV for interstitial Sn (2+), 6.11 eV for O on Sn (3+, spin 5/2), 7.09 eV for O on Sn (2+, spin 2) and 8.33 eV for O on Sn (+, spin 3/2). Around the O vacancy (2+), its 3 nearest Sn (at first 2.08 Å away) move about 0.2 Å outwards.", "n-type limit: −2.34 eV, counted from the conduction-band bottom into the gap, and so inside the band. Only with the Fermi level there would the Sn vacancy (4−) cost nothing. This is in the growth that favours n-type doping most, with chemical potentials, counted from the elements at 0 K, of −0.33 eV for Sn and −2.49 eV for O, in equilibrium with solid Sn₃O₄ (structure by analogy). The limit depends on how stable solid Sn₃O₄ really is, for which only a predicted structure was used.", "In that growth, with the Fermi level at the conduction-band bottom, the formation energies, in the order in which the acceptors would pin it, are 9.35 eV for the Sn vacancy (4−), 9.82 eV for the Sn vacancy (3−, spin 1/2), 6.66 eV for interstitial O (2−), 13.14 eV for O on Sn (3−, spin 1/2), 13.03 eV for O on Sn (2−), 6.70 eV for interstitial O (−, spin 1/2) and 13.51 eV for O on Sn (−, spin 1/2). Where a defect costs more at a greater charge, by these energies it never takes that charge with the Fermi level in the gap. Around the Sn vacancy (4−), its 6 nearest O (at first 2.08 Å away) move about 0.1 Å outwards.", "HSE06 often falls short in a gap this wide. DD-RSH-CAM, a hybrid whose exact exchange follows the crystal's screening in r²SCAN, puts the band edges 3.4 eV apart, by our DFT code and without spin–orbit coupling. In oxides that is often 0.5 eV or more too wide. With its edges in place of HSE06's, the same defects would give a p-type limit of 2.02 eV and an n-type limit of −2.25 eV. In our tests on four oxides and nitrides, published n-type limits lay within about 0.2 eV of DD-RSH-CAM's, and three p-type ones between the two hybrids'.", "O on Sn (4+) is left out, since it doesn't hold that charge here, and takes electrons from the valence band or from distant atoms. Sn on O (2+), O on Sn (4−), Sn on O (2−) and Sn on O (−) are left out, since each doesn't hold that charge here, and gives electrons to the conduction band or to distant atoms. Whether a defect holds a charge was tested only in PBEsol or r²SCAN, so a state that is left out might be held with the Fermi level between r²SCAN's band edge and HSE06's. The n-type limit lies beyond r²SCAN's own band edge, so such a state could pin the Fermi level sooner. Far inside a band, a charge state that wasn't calculated can form first. So may one that the defect doesn't hold at the band's edge. Such a limit can therefore be too hopeful, by up to about 1 eV.", "The remaining notes are on the crystal's structure and ground state.", "The crystal lies 99 meV per atom above another structure of this formula, one from the Materials Project in space group P4_2/mnm."]}, "run_times": {"this_property": ["Our DFT code, r²SCAN single point (12 atoms, 5×5×5 k-mesh): 7 s on 4 vCPUs (Intel Xeon).", "Our DFT code, HSE06 single point with band energies (12 atoms, 5×5×5 k-mesh, bands at 1 k-point): 22 s on 16 vCPUs (Intel Xeon).", "Our DFT code, r²SCAN single point with band energies (12 atoms, 128 k-points, bands at 4 k-points): 6 s on 4 vCPUs (Intel Xeon).", "Our DFT code, r²SCAN DFPT Γ-point phonons, permittivity and Born charges with their ground state (12 atoms, 108 k-points, further k-points of its own for the field's response): 27 s on 16 vCPUs (AMD EPYC).", "pydefect, finite-size charge corrections, 59 runs: 2 to 4 s each on 4 vCPUs, summing to 2.6 min.", "Our DFT code, r²SCAN DFPT permittivity and Born charges with their ground state (12 atoms, 108 k-points, further k-points of its own for the field's response): 16 s on 16 vCPUs (AMD EPYC).", "Our DFT code, RPA@r²SCAN dielectric matrix at one q-point with its ground state (12 atoms, 4 k-points, 1,191 empty bands, 150 eV screening cutoff): 12 s on 16 vCPUs (Intel Xeon).", "Our DFT code, DD-RSH-CAM single point (12 atoms, 5×5×5 k-mesh): 22 s on 16 vCPUs (Intel Xeon).", "Our DFT code, DD-RSH-CAM's screened stand-in single point with band energies (12 atoms, 5×5×5 k-mesh, bands at 1 k-point): 25 s on 16 vCPUs (Intel Xeon).", "Its runs, timed or not, include those on the perfect crystal, and any on an element, but not those behind its hull of competing phases."]}}